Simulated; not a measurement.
{"step": "H in the O vacancy + H on a nearby anion → the vacancy + H₂, in a cell of charge +2", "site": "a vacancy of O", "place": "0.8 Å into the amorphous HfO₂ from interface 2, amorphous InGaZn₄O₇ over amorphous HfO₂", "stack": "amorphous HfO₂ on amorphous InGaZn₄O₇", "series": ["the reactions of one O vacancy (at O209, a vacancy of O) in a stack of amorphous HfO₂ on amorphous InGaZn₄O₇, by the reagent", "the step H in the O vacancy + H on a nearby anion → the vacancy + H₂, in a cell of charge +2, at the O vacancy of amorphous HfO₂ in a stack of amorphous HfO₂ on amorphous InGaZn₄O₇, by its depth at interface 2, amorphous InGaZn₄O₇ over amorphous HfO₂"], "model": "The clean cell has 263 atoms and is 11.0 × 11.0 Å in the plane. It repeats 14 Å of amorphous InGaZn₄O₇ and 12 Å of amorphous HfO₂, with no vacuum. The periodic stack has 14 Å of amorphous InGaZn₄O₇ and 12 Å of amorphous HfO₂, with two abrupt interfaces and no hydrogen. Both glasses were melted and quenched together, with walls to keep their cations from mixing, on the learned potential NEP89, and then annealed on the learned potential PET-MAD, while a restraint kept the layers from polarising along the normal. This one was chosen from 10 that r²SCAN relaxed, by their energies, gaps, built-in fields and odd coordinations. r²SCAN aged it by keeping whichever of 560 local disturbances lowered it, and relaxed its atoms and its period at a fixed area. It is one model of many possible local structures.", "method": "Plane-wave PAW DFT in our DFT code, with waves that fade out about a cutoff of 510 eV and end at 561, the one k-point (¼, ¼, ¼) and 0.01 eV of Gaussian smearing. A model of springs sketched routes for this step, with its possible partners and the sides from which they meet. A learned potential followed those, and proposed 4 routes. The meta-GGA r²SCAN took a single point at each one's top, and relaxed the ends of each, with all atoms free in a fixed lattice. It ran a climbing-image nudged elastic band of five inner images on 1 of them. The screened hybrid HSE06 then relaxed that route's ends and band again. The values in the double range-separated hybrid HISS are single points on HSE06's structures. A charge's periodic images are removed by this study's own solution of Komsa and Pasquarello's model for layered dielectrics. A band edge is the bulk's in the same functional, lined up by the potential in its layer. Every functional's start, top and end were solved with a search for lower electronic states. This is one step at one site of one model, and another mechanism can be lower. The energies have no vibrations, tunnelling or temperature.", "known_errors": "Against 10 measured activation energies of H₂'s reaction with dangling bonds and of the H's loss, with zero-point terms, HSE06 was 0.35 eV off on average (16% of their size). That missed our marks, but beat predicting no change between like cases. The others' mean misses were: HISS 0.36 eV (17%), r²SCAN 0.39 eV (18%). At the Si and Ge of a channel, its barriers counted from H₂ in the gas were on average 0.33 eV too low (21%), and its energies to free an H atom 0.48 eV too high (18%). Some of the measured barriers count from H₂ dissolved in the oxide, which could move that first error by 0.1 eV (6%) either way. Those are all in Si, SiGe, SiC or SiO₂, and no other material's, passivant's or step's energy was checked. In 162 cases drawn at random, a wider search from another seed found a top over 0.1 eV lower in r²SCAN for 11, by up to 1.05 eV (65% of its barrier). In 124 cases, VASP's r²SCAN barrier on the same structures differed by 0.01 eV on average (0.9%).", "notes": ["In r²SCAN another route's start, with the reactants placed otherwise, lies 0.19 eV under this one's, so the barrier from there is that much higher.", "In r²SCAN another route's end, with the products placed otherwise, lies 0.10 eV under this one's, so the barrier from there is that much higher."], "conventions": "The reaction energy is the end's less the start's. Each is this route's own local minimum, with the reactants or the products side by side, and their lowest form can lie well under it. Atoms keep their numbers in the clean stack, but for added ones and the site's own H, which follow those, and z runs across the layers. Each near atom is given in one periodic image, so a bond may cross the cell's edge. An IAO charge is an atom's charge in our DFT code's intrinsic atomic orbitals. This thin cell's gap is wider than the bulk's, so it can hold a carrier on atoms that it would leave in a thick layer.", "bonds_in_HSE06": {"broken": ["O226–H265"], "formed": ["H264–H265"]}, "barrier_eV": {"HSE06": 0.24, "HISS": 0.28, "r²SCAN": 0.15}, "reverse_barrier_eV": {"HSE06": 0.1, "HISS": 0.14, "r²SCAN": 0.11}, "reaction_energy_eV": {"HSE06": 0.14, "HISS": 0.14, "r²SCAN": 0.04}, "agreement_of_the_functionals": {"spread_of_the_barrier": "0.13 eV, or 54% of HSE06's barrier", "all_give_the_reaction_energy_one_sign": true}, "paths": {"HSE06": {"distance_along_it_angstrom": [0.0, 0.21, 0.43, 0.66, 0.89, 1.16, 1.41], "uncorrected_energy_eV": [0.0, 0.02, 0.13, 0.25, 0.21, 0.17, 0.15], "lengths_angstrom": {"Hf148–H264": [3.02, 3.08, 3.08, 3.07, 3.13, 3.26, 3.32], "Hf173–H264": [2.03, 2.03, 2.04, 2.09, 2.13, 2.18, 2.2], "Hf179–H264": [2.19, 2.23, 2.33, 2.41, 2.42, 2.42, 2.43], "O226–H265": [1.0, 1.02, 1.1, 1.36, 1.62, 1.81, 1.9], "H264–H265": [1.32, 1.26, 1.09, 0.88, 0.79, 0.77, 0.76]}}, "r²SCAN": {"distance_along_it_angstrom": [0.0, 0.2, 0.38, 0.58, 0.84, 1.12, 1.36], "uncorrected_energy_eV": [0.0, 0.02, 0.09, 0.16, 0.1, 0.06, 0.05], "lengths_angstrom": {"Hf148–H264": [3.03, 3.06, 3.07, 3.06, 3.13, 3.26, 3.32], "Hf173–H264": [2.03, 2.03, 2.05, 2.09, 2.14, 2.18, 2.2], "Hf179–H264": [2.21, 2.24, 2.34, 2.4, 2.42, 2.43, 2.43], "O226–H265": [1.02, 1.04, 1.13, 1.34, 1.62, 1.81, 1.9], "H264–H265": [1.28, 1.21, 1.07, 0.9, 0.79, 0.77, 0.76]}}}, "hydrogen's_vibrations_in_r²SCAN": {"moving_atoms_with_all_others_held": ["H264", "H265"], "harmonic_modes_per_cm": {"start": [773, 933, 1146, 1293, 1419, 2578], "top": [200, 663, 978, 1237, 1459, 2282], "end": [489, 590, 759, 827, 1040, 3982]}, "note": "The top's unstable mode needs atoms that are held here, so it isn't among these, and the top's zero-point term keeps a mode too many.", "zero_point_energy_to_add_eV": {"barrier": {"H": -0.082, "D": -0.058}, "reverse_barrier": {"H": -0.054, "D": -0.038}, "reaction_energy": {"H": -0.028, "D": -0.02}}}, "rates": {"about": "Estimates as (kT/h) exp(−barrier/kT), with any zero-point term above, and with no entropy or tunnelling. They are for atoms that already lie as at that end, so the supply of a reactant isn't in them. A barrier under 0.15 eV has none, nor has a path with no top between its ends, or an end that is held or that lies over a dip. The isotope ratio is from the harmonic partition functions of the modes above. An error of 0.1 eV is a factor of 18 at 125 °C, and of 6 at 400 °C.", "forward at 125 °C": {"log10_per_second": {"HSE06": 10.9, "HISS": 10.4}, "spread_in_decades": 0.5, "rate_over_that_with_D_for_every_moving_H": 1.6}, "forward at 400 °C": {"log10_per_second": {"HSE06": 12.0, "HISS": 11.7}, "spread_in_decades": 0.3, "rate_over_that_with_D_for_every_moving_H": 1.2}}, "electrons_in_HSE06": {"gap of amorphous InGaZn₄O₇, eV": 2.47, "start": {"iao_charges": {"H264": -0.32, "H265": 0.31, "Hf179": 1.52, "Hf148": 1.53, "Hf173": 1.45, "O226": -1.03}}, "top": {"iao_charges": {"H264": -0.18, "H265": 0.18, "Hf179": 1.54, "Hf148": 1.53, "Hf173": 1.47, "O226": -1.12}}, "end": {"iao_charges": {"H264": -0.01, "H265": 0.06, "Hf179": 1.53, "Hf148": 1.51, "Hf173": 1.47, "O226": -1.22}}}, "ends_in_HSE06": {"start": [{"atom": "H264", "bonds_angstrom": {"Hf173": 2.029, "Hf179": 2.195}, "bond_angles_degrees": [110.4]}, {"atom": "H265", "bonds_angstrom": {"O226": 1.004}}, {"atom": "Hf179", "bonds_angstrom": {"O229": 2.054, "O253": 2.125, "O242": 2.142, "H264": 2.195, "O237": 2.238, "O188": 2.253, "O108": 2.277, "O198": 2.471}}, {"atom": "Hf148", "bonds_angstrom": {"O214": 1.992, "O188": 2.05, "O263": 2.05, "O207": 2.072, "O197": 2.125, "O226": 2.314}}, {"atom": "Hf173", "bonds_angstrom": {"O231": 2.005, "H264": 2.029, "O248": 2.032, "O207": 2.067, "O202": 2.096, "O229": 2.121}}, {"atom": "O226", "bonds_angstrom": {"H265": 1.004, "Zn30": 2.04, "Zn38": 2.086, "Hf148": 2.314}, "bond_angles_degrees": [78.0, 86.4, 94.2, 107.4, 118.0, 132.7]}], "end": [{"atom": "H264", "bonds_angstrom": {"H265": 0.765, "Hf173": 2.199, "Hf179": 2.427}, "bond_angles_degrees": [87.9, 104.9, 111.2]}, {"atom": "H265", "bonds_angstrom": {"H264": 0.765}}, {"atom": "Hf179", "bonds_angstrom": {"O229": 2.054, "O253": 2.104, "O242": 2.13, "O237": 2.158, "O108": 2.173, "O188": 2.242, "H264": 2.427, "O198": 2.501}}, {"atom": "Hf148", "bonds_angstrom": {"O214": 2.051, "O263": 2.057, "O188": 2.071, "O207": 2.084, "O197": 2.113, "O226": 2.184}}, {"atom": "Hf173", "bonds_angstrom": {"O248": 1.978, "O231": 1.98, "O207": 2.06, "O202": 2.086, "O229": 2.136, "H264": 2.199}}, {"atom": "O226", "bonds_angstrom": {"Zn30": 1.99, "Zn38": 2.001, "Hf148": 2.184}, "bond_angles_degrees": [106.4, 108.1, 134.4]}]}, "near_atoms_in_HSE06_angstrom": {"start": {"H265": [0.29, -0.02, 0.27], "H264": [-0.71, 0.08, -0.58], "O226": [0.96, -0.42, 0.9], "Zn38": [-0.82, -0.64, 1.97], "Hf173": [0.07, 1.39, -1.93], "O231": [1.02, 2.17, -0.35], "Hf148": [1.83, -1.51, -0.95], "O188": [-0.06, -2.31, -1.05], "Zn30": [2.01, 1.31, 1.13], "O207": [1.65, 0.1, -2.24], "O198": [-2.13, -1.65, 0.87], "O189": [-1.38, 1.19, 2.21], "Hf179": [-2.03, -1.36, -1.59], "O229": [-1.23, 0.01, -2.89], "O202": [-1.68, 2.4, -1.37], "In17": [-2.44, 1.89, 0.55], "O242": [-3.14, 0.3, -0.81], "O263": [3.49, -0.38, -0.54], "O197": [2.47, -2.69, 0.7], "O93": [0.02, -1.17, 3.65], "Zn51": [1.54, -2.69, 2.53], "Zn45": [-4.01, -0.76, 0.63], "O214": [2.36, -2.68, -2.48], "In18": [3.94, -1.23, 1.35], "O248": [0.64, 2.86, -3.21], "O253": [-2.19, -3.48, -1.5], "O237": [-2.54, -1.95, -3.68], "O94": [-2.22, 2.27, -3.9], "O108": [-4.23, -1.85, -1.89]}, "top, those over 0.1 Å from the start": {"H265": [0.0, 0.0, 0.0], "H264": [-0.72, 0.2, -0.47], "Zn38": [-0.74, -0.6, 1.91], "Zn30": [1.9, 1.26, 1.12]}, "end, those over 0.1 Å from the start": {"H265": [-0.28, 0.07, -0.19], "H264": [-0.96, 0.31, -0.44], "O226": [1.06, -0.61, 0.97], "Zn38": [-0.73, -0.56, 1.87], "O188": [-0.11, -2.25, -1.11], "Zn30": [1.88, 1.19, 1.13], "Hf179": [-2.13, -1.44, -1.65], "O202": [-1.64, 2.32, -1.27], "In17": [-2.57, 2.0, 0.6], "O197": [2.56, -2.75, 0.61], "Zn51": [1.45, -2.46, 2.31], "O94": [-2.11, 2.28, -3.82]}}, "run_times": ["r²SCAN relaxation in our DFT code (263 atoms): 108 s on 16 vCPUs (AMD EPYC).", "r²SCAN single point with a search for lower states in our DFT code, 4 runs (263 to 264 atoms): 173 to 283 s each on 32 vCPUs (AMD EPYC).", "sketches of the reaction's routes from a model of springs: 5 s on 2 vCPUs (AMD EPYC).", "searches for saddles and their ends with a learned potential, and not DFT (264 atoms): 60 s on one shared H100.", "r²SCAN single point in our DFT code, 4 runs (264 atoms): 67 to 204 s each on 16 vCPUs (AMD EPYC, Intel Xeon).", "r²SCAN relaxation of a reaction's end in our DFT code, 8 runs (264 atoms): 170 to 421 s each on 16 vCPUs (AMD EPYC, Intel Xeon).", "r²SCAN elastic band in our DFT code (264 atoms): 567 s on 32 vCPUs (AMD EPYC).", "HSE06 relaxation in our DFT code (263 atoms): 42 s on one H200.", "HSE06 single point with a search for lower states in our DFT code (263 atoms): 1,211 s on 32 vCPUs (AMD EPYC).", "HSE06 relaxation of a reaction's end in our DFT code (264 atoms): 427 s on 32 vCPUs (AMD EPYC).", "HSE06 relaxation of a reaction's end in our DFT code (264 atoms): 18 s on one H200.", "HSE06 elastic band in our DFT code (264 atoms): 95 s on one H200.", "HSE06 single point with a search for lower states in our DFT code, 3 runs (264 atoms): 60 to 64 s each on one H200.", "HISS single point with a search for lower states in our DFT code, 3 runs (264 atoms): 79 to 116 s each on one H200.", "HISS single point with a search for lower states in our DFT code (263 atoms): 1,617 s on 32 vCPUs (AMD EPYC).", "r²SCAN displacements of hydrogen in our DFT code, 3 runs (264 atoms): 511 to 667 s each on 16 vCPUs (AMD EPYC, Intel Xeon)."]}